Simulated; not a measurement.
{"formula": "Rb4OF2", "space_group": "Pbam", "property": "band gap", "method": {"name": "HSE06, without phonons or spin–orbit coupling, but for the values that name the coupling", "program": "dft", "known_error": "In our tests on 150 semiconductors to which it gave 1 to 4 eV, HSE06 missed the measured gap by 0.3 eV on average, and was up to about 1 eV too narrow in ionic ones."}, "notes": ["Coordinates of k are in the reciprocal axes of the conventional cell."], "values": {"band_gap_eV": 2.96, "gap_type": "indirect", "valence_top_at": "zone-boundary point k = (0, 0, 0.5)", "conduction_bottom_at": "Γ", "least_direct_gap_eV": 3.09, "least_direct_gap_at": "Γ", "band_gap_with_spin_orbit_eV": 2.96}, "structure": {"cell": {"a": 6.962, "b": 11.497, "c": 4.138}, "sites": [["Rb", "4g", 0.1416, 0.2137, 0], ["Rb", "4h", 0.2453, 0.9598, 0.5], ["O", "2a", 0, 0, 0], ["F", "4h", 0.0838, 0.6875, 0.5]], "relaxed_in": "r²SCAN+rVV10", "starting_structure": "a calculated one from the Alexandria database"}, "ground_state": {"method": "r²SCAN+rVV10", "program": "dft", "energy_above_hull_meV_per_atom": 15, "band_gap_eV": 1.98, "magnetic_order": "none"}, "notes_on_the_results": {"notes": ["Spin–orbit coupling doesn't change the gap in r²SCAN on this structure, and so is taken not to change HSE06's."]}, "run_times": {"this_property": ["HSE06 single point with band energies (14 atoms, 30 k-points, bands at 7 k-points): 9 s on 16 vCPUs (AMD EPYC).", "r²SCAN single point, 2 runs (14 atoms): 9 s (30 k-points) and 19 s (112 k-points) on 4 vCPUs (Intel Xeon).", "r²SCAN single point with band energies (14 atoms, 30 k-points, bands at 67 k-points): 11 s on 16 vCPUs (Intel Xeon).", "r²SCAN single point with band energies (14 atoms, 30 k-points, bands at 21 k-points): 15 s on 4 vCPUs (Intel Xeon).", "r²SCAN+SOC single point with band energies (14 atoms, 30 k-points, with a search for the band edges over many further k-points): 18 s on 16 vCPUs (Intel Xeon).", "Together these used 13 vCPU-minutes.", "Of these, the runs added for a study of the band edges with spin–orbit coupling (methods run: r²SCAN, r²SCAN+SOC) used 11 vCPU-minutes.", "A calculation may also rest on runs that weren't added for it."]}}